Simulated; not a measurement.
{"formula": "InCm2SbO7", "space_group": "Imma", "property": "electric field gradients and quadrupole couplings", "method": {"name": "r²SCAN", "program": "dft", "known_error": "In our tests on 74 crystals, none a known magnet or with a U, 83 quadrupole couplings lay typically 10% from the measured ones, but small ones can be far off, and in four salts with nearly degenerate d orbitals Fe's Mössbauer splittings were mostly 1.6 to 3 times too large."}, "notes": ["The gradients are for atoms at rest. Vzz is the tensor's principal value of largest size. A coupling is the size of eQVzz/h, for the isotope's tabulated quadrupole moment Q (Stone, IAEA, INDC(NDS)-0833, 2021). A site's number counts its element's sites in the structure's order.", "Spin–orbit coupling is left out, which can move the gradients at and beside In, Cm and Sb. In our tests it moved some heavy elements' by next to nothing, and Bi's in Bi₂Se₃ by over half.", "The gradients are those of the magnetic state, whose order, uneven filling of the orbitals or slight distortion can give a site a gradient or an asymmetry that the structure's symmetry forbids. Where it makes a site's atoms differ, the largest is given. An NQR line leaves out the hyperfine field of that order, which would split it.", "The remaining notes are on the crystal's structure and ground state.", "Nearly all the compounds of Cm from which the hull is built are copies of like elements' compounds, so a missing competing phase is likelier than usual.", "The gap of an oxide of Zn, Cd, In or tetravalent Sn in r²SCAN is often half the real one.", "With spin–orbit coupling a gap in r²SCAN is usually too narrow, so it needn't be nearer the real one than the gap without.", "r²SCAN can choose the wrong magnetic order, or give one to a crystal that really has none."], "caution": "Some of these results are doubtful; see the notes after them.", "values": {"sites": {"In": {"Vzz_1e21_V_per_m2": 9.77, "asymmetry": 0.93, "isotope": "115In", "quadrupole_coupling_size_MHz": 182, "highest_NQR_line_MHz": 28.2}, "Cm1": {"Vzz_1e21_V_per_m2": null}, "Cm2": {"Vzz_1e21_V_per_m2": null}, "Sb": {"Vzz_1e21_V_per_m2": 11.8, "asymmetry": 0.33, "Vzz_axis": "along b", "isotope": "121Sb", "quadrupole_coupling_size_MHz": 155, "highest_NQR_line_MHz": 45.6}, "O1": {"Vzz_1e21_V_per_m2": -3.76, "asymmetry": 0.34, "isotope": "17O", "quadrupole_coupling_size_MHz": 2.33, "highest_NQR_line_MHz": 0.684}, "O2": {"Vzz_1e21_V_per_m2": 7.68, "asymmetry": 0.98, "isotope": "17O", "quadrupole_coupling_size_MHz": 4.75, "highest_NQR_line_MHz": 1.26}, "O3": {"Vzz_1e21_V_per_m2": 0.6, "asymmetry": 0.86, "isotope": "17O", "quadrupole_coupling_size_MHz": 0.371, "highest_NQR_line_MHz": 0.101}, "O4": {"Vzz_1e21_V_per_m2": 7.08, "asymmetry": 0.6, "isotope": "17O", "quadrupole_coupling_size_MHz": 4.38, "highest_NQR_line_MHz": 1.24}}}, "structure": {"cell": {"a": 7.428, "b": 7.583, "c": 10.604}, "sites": [["In", "4c", 0.25, 0.25, 0.25], ["Cm", "4a", 0, 0, 0], ["Cm", "4d", 0.25, 0.25, 0.75], ["Sb", "4b", 0, 0, 0.5], ["O", "4e", 0, 0.25, 0.1504], ["O", "4e", 0, 0.25, 0.5649], ["O", "4e", 0, 0.25, 0.8724], ["O", "16j", 0.1967, 0.0277, 0.376]], "relaxed_in": "r²SCAN", "starting_structure": "a guess, made by putting other elements into another crystal's structure, with its cell estimated from like compounds, by learned potentials and a fit to DFT's volumes"}, "ground_state": {"method": "r²SCAN", "program": "dft", "energy_above_hull_meV_per_atom": 0, "magnetic_order": "ferrimagnetic"}, "notes_on_the_results": {"notes": ["In 10²¹ V/m², Vzz comes out as −36.5 (asymmetry 0.83) at Cm1 and −53.1 (asymmetry 0.65) at Cm2. That isn't given as a value, since the f shell may be partly filled, and this calculation can't be relied on for which of its orbitals are filled.", "By Löwdin's projections, Sb's p orbital along the axis of Vzz holds 0.58 electrons, and the two across it 0.59 each on average. These counts move charge from anions to cations, so they compare only between sites with like neighbours, and to about 0.03 electron. In our tests an imbalance of under 0.2 electron followed the gradient poorly.", "Where the asymmetry is near 1, Vzz's sign and axis say little.", "The remaining notes are on the crystal's structure and ground state.", "Its opposed Cm moments are equal, as in an antiferromagnet, and it counts as ferrimagnetic only because no symmetry relates their sites."]}, "run_times": {"this_property": ["r²SCAN single point with electric field gradients (22 atoms, 5×5×5 k-mesh, spin-polarised): 36 s on 16 vCPUs (Intel Xeon).", "r²SCAN single point (22 atoms, 5×5×5 k-mesh, spin-polarised): 64 s on 16 vCPUs (Intel Xeon).", "Together these used 27 vCPU-minutes."]}}